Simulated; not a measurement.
{"formula": "C9H10N4O", "space_group": "P-1", "property": "electric field gradients and quadrupole couplings", "method": {"name": "r²SCAN+rVV10", "program": "dft", "known_error": "In our tests on 74 crystals, 83 quadrupole couplings of various elements lay typically 10% from the measured ones, and within 25% four times in five, though small ones can be far off."}, "notes": ["The gradients are for atoms at rest. Vzz is the tensor's principal value of largest size. A coupling is the size of eQVzz/h, for the isotope's tabulated quadrupole moment Q (Stone, IAEA, INDC(NDS)-0833, 2021). A site's number counts its element's sites in the structure's order.", "Our tests had no ²H, and no ¹⁴N in a molecule. Where water or a CH₃, NH₃ or NH₄ group turns, a measured coupling is an average, and can be far smaller.", "The remaining notes are on the crystal's structure and ground state.", "In a crystal of molecules, the gap in r²SCAN+rVV10 was typically 35 to 45% narrower than by G₀W₀ in our tests."], "structure": {"cell": {"a": 6.952, "b": 7.766, "c": 9.439, "alpha": 107.72, "beta": 89.69, "gamma": 111.68}, "sites": [["C", "2i", 0.0118, 0.2796, 0.0582], ["C", "2i", 0.0154, 0.4815, 0.7226], ["C", "2i", 0.0346, 0.2358, 0.5], ["C", "2i", 0.0734, 0.6573, 0.4178], ["C", "2i", 0.2154, 0.5156, 0.7795], ["C", "2i", 0.235, 0.2688, 0.5568], ["C", "2i", 0.3234, 0.4088, 0.6963], ["C", "2i", 0.3739, 0.0959, 0.3407], ["C", "2i", 0.4733, 0.0817, 0.8282], ["H", "2i", 0.0391, 0.6568, 0.0154], ["H", "2i", 0.0393, 0.876, 0.6067], ["H", "2i", 0.134, 0.2325, 0.0106], ["H", "2i", 0.121, 0.8439, 0.9301], ["H", "2i", 0.228, 0.6809, 0.4616], ["H", "2i", 0.2324, 0.2501, 0.2748], ["H", "2i", 0.2901, 0.6234, 0.8871], ["H", "2i", 0.3446, 0.1301, 0.1369], ["H", "2i", 0.4177, 0.1081, 0.5534], ["H", "2i", 0.478, 0.4331, 0.7415], ["O", "2i", 0.1034, 0.4231, 0.2022], ["N", "2i", 0.2911, 0.1447, 0.2393], ["N", "2i", 0.3483, 0.1554, 0.4856], ["N", "2i", 0.4264, 0.1486, 0.9453], ["N", "2i", 0.4869, 0.984, 0.3075]], "relaxed_in": "r²SCAN+rVV10", "starting_structure": "a measured one from the Crystallography Open Database"}, "values": {"sites": {"C1": {"Vzz_1e21_V_per_m2": 4.83, "asymmetry": 0.13}, "C2": {"Vzz_1e21_V_per_m2": -3.52, "asymmetry": 0.24}, "C3": {"Vzz_1e21_V_per_m2": 2.4, "asymmetry": 0.18}, "C4": {"Vzz_1e21_V_per_m2": 2.18, "asymmetry": 0.18}, "C5": {"Vzz_1e21_V_per_m2": 2.36, "asymmetry": 0.29}, "C6": {"Vzz_1e21_V_per_m2": -2.66, "asymmetry": 0.47}, "C7": {"Vzz_1e21_V_per_m2": 2.63, "asymmetry": 0.16}, "C8": {"Vzz_1e21_V_per_m2": 2.26, "asymmetry": 0.04}, "C9": {"Vzz_1e21_V_per_m2": -2.96, "asymmetry": 0.06}, "H1": {"Vzz_1e21_V_per_m2": 2.72, "asymmetry": 0.09, "isotope": "2H", "quadrupole_coupling_size_MHz": 0.188, "highest_NQR_line_MHz": 0.145}, "H2": {"Vzz_1e21_V_per_m2": 2.87, "asymmetry": 0.06, "isotope": "2H", "quadrupole_coupling_size_MHz": 0.198, "highest_NQR_line_MHz": 0.152}, "H3": {"Vzz_1e21_V_per_m2": 2.67, "asymmetry": 0.1, "isotope": "2H", "quadrupole_coupling_size_MHz": 0.184, "highest_NQR_line_MHz": 0.143}, "H4": {"Vzz_1e21_V_per_m2": 2.63, "asymmetry": 0.09, "isotope": "2H", "quadrupole_coupling_size_MHz": 0.182, "highest_NQR_line_MHz": 0.14}, "H5": {"Vzz_1e21_V_per_m2": 2.9, "asymmetry": 0.07, "isotope": "2H", "quadrupole_coupling_size_MHz": 0.2, "highest_NQR_line_MHz": 0.154}, "H6": {"Vzz_1e21_V_per_m2": 3.44, "asymmetry": 0.17, "isotope": "2H", "quadrupole_coupling_size_MHz": 0.238, "highest_NQR_line_MHz": 0.188}, "H7": {"Vzz_1e21_V_per_m2": 2.79, "asymmetry": 0.08, "isotope": "2H", "quadrupole_coupling_size_MHz": 0.193, "highest_NQR_line_MHz": 0.148}, "H8": {"Vzz_1e21_V_per_m2": 2.97, "asymmetry": 0.2, "isotope": "2H", "quadrupole_coupling_size_MHz": 0.205, "highest_NQR_line_MHz": 0.164}, "H9": {"Vzz_1e21_V_per_m2": 2.78, "asymmetry": 0.25, "isotope": "2H", "quadrupole_coupling_size_MHz": 0.192, "highest_NQR_line_MHz": 0.156}, "H10": {"Vzz_1e21_V_per_m2": 2.81, "asymmetry": 0.07, "isotope": "2H", "quadrupole_coupling_size_MHz": 0.194, "highest_NQR_line_MHz": 0.149}, "O": {"Vzz_1e21_V_per_m2": 17.0, "asymmetry": 0.75, "isotope": "17O", "quadrupole_coupling_size_MHz": 10.5, "highest_NQR_line_MHz": 2.9}, "N1": {"Vzz_1e21_V_per_m2": -7.44, "asymmetry": 0.4, "Vzz_axis": "at 83° to the line to its nearest atom, an H", "isotope": "14N", "quadrupole_coupling_size_MHz": 3.68, "highest_NQR_line_MHz": 3.13}, "N2": {"Vzz_1e21_V_per_m2": -8.02, "asymmetry": 0.42, "Vzz_axis": "at 90° to the line to its nearest atom, an H", "isotope": "14N", "quadrupole_coupling_size_MHz": 3.97, "highest_NQR_line_MHz": 3.39}, "N3": {"Vzz_1e21_V_per_m2": -4.13, "asymmetry": 0.56, "Vzz_axis": "towards a neighbouring C", "isotope": "14N", "quadrupole_coupling_size_MHz": 2.04, "highest_NQR_line_MHz": 1.81}, "N4": {"Vzz_1e21_V_per_m2": 7.57, "asymmetry": 0.08, "Vzz_axis": "at 28° to its shortest bond (to C)", "isotope": "14N", "quadrupole_coupling_size_MHz": 3.74, "highest_NQR_line_MHz": 2.88}}}, "ground_state": {"method": "r²SCAN+rVV10", "program": "dft", "energy_above_hull_meV_per_atom": 208, "magnetic_order": "none"}, "notes_on_the_results": {"notes": ["By Löwdin's projections, N1's p orbital along the axis of Vzz holds 1.66 electrons, and the two across it 1.29 each on average; N2's p orbital along the axis of Vzz holds 1.61 electrons, and the two across it 1.24 each on average; N4's p orbital along the axis of Vzz holds 1.11 electrons, and the two across it 1.49 each on average. These counts move charge from anions to cations, so they compare only between sites with like neighbours, and to about 0.03 electron. In our tests such counts followed large changes of a gradient, but not always those of about 10%.", "The remaining notes are on the crystal's structure and ground state.", "Its volume ends 8% smaller and its cell's b ends 8% shorter than in the measured structure from which it began. The calculation leaves out thermal and zero-point expansion."]}, "run_times": {"this_property": ["r²SCAN+rVV10 single point with electric field gradients (48 atoms, 100 k-points): 19 s on 16 vCPUs (AMD EPYC).", "r²SCAN+rVV10 single point (48 atoms, 100 k-points): 22 s on 16 vCPUs (AMD EPYC).", "Together these used 11 vCPU-minutes."]}}